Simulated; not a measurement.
{"material": "amorphous SiO₂/largely crystalline HfO₂ with an oxide layer of 75% Be and 25% Sr", "family": "dipole layers between amorphous silica and largely crystalline hafnia", "design": {"dopant": "Be", "codopant": "Sr", "share": 25}, "added_cations_1e14_per_cm2": {"Be": 5.44, "Sr": 1.81}, "method": "Learned potentials made this structure. NEP89 quenched the two films, and PET-MAD relaxed them, and then, with every mass set to 25 u, melted the middle of the stack at 5000 K, held it at 3200 K for 4.5 ps, cooled it to 1400 K in 9 ps and then to 100 K, and relaxed it. r²SCAN at 500 eV (PAW, Γ point, dipole correction) then relaxed it for up to 12 steps, towards 0.12 eV/Å. Atoms tagged 0 stayed where the potentials put them, and those tagged 2 moved as one body. The undoped stacks' and crystalline oxides' values were calculated beforehand in the DFT code, with the same PAW files. A threshold shift is the vacuum step of a blank, which is the same stack with a layer of HfO₂, less this stack's.", "check_against_measurements": "This method missed its check: for six elements, differences between mean shifts were 0.32 V off, where 0.25 was allowed and predicting no change gives 0.44. That supports a large change's direction, and not its size. The other quantities are unchecked. No measured shift was compared for Be. Measured with Sr alone, in other stacks: the most negative of five caps of unknown dose (Kirsch et al., Applied Physics Letters, 2008), whose shifts were 0.25 to 0.6 V in size (Sivasubramani et al., VLSI Symposium 2007).", "limits": "There is no silicon channel, gate metal or fixed charge, and the layer was put at the interface by hand. The potentials have no explicit long-range electrostatics. PET-MAD's energies favour large dipoles more than r²SCAN's do, so it probably exaggerates differences between layers. The slab's free faces can set its gap. The melt's height is fixed by an assumed volume for each oxide, which the added thickness mostly repeats.", "note": "This is one small glass. Its step scatters from glass to glass by 0.6 to 1.2 V, depending on the layer, so only the mean of many is a prediction. A state's shares are as the DFT code divides it among the atoms, and another division would give other shares.", "zero_of_the_shifts": "The blank only adds HfO₂ to HfO₂, which should shift nothing, yet its vacuum step lies 0.26 ± 0.05 V from that of the stack with no layer, for an unknown cause. So the zero of these shifts is unsure by about that much, and those from the blank were mostly more negative than the measured ones.", "threshold_shift_of_all_cells_V": {"mean": -0.321, "standard_error": 0.072, "cells": 128, "mean_from_the_stack_with_no_layer": -0.056}, "r2SCAN": {"vacuum_step_hafnia_less_silica_eV": -1.679, "slab_gap_eV": 3.796, "highest_filled_state_shares": {"Si": 0.04, "O": 0.94, "Hf": 0.0, "Sr": 0.02, "Be": 0.0}, "lowest_empty_state_shares": {"Si": 0.0, "O": 0.4, "Hf": 0.6, "Sr": 0.0, "Be": 0.0}, "threshold_shift_V": 0.052, "largest_force_left_eV_per_angstrom": 0.115, "dopants": {"Be": {"effective_coordination_number": 3.53, "oxygen_bond_angstrom": 1.6, "share_of_its_oxygens_on_Si": 0.58, "share_of_its_oxygens_on_Hf": 0.53}, "Sr": {"effective_coordination_number": 5.96, "oxygen_bond_angstrom": 2.555, "share_of_its_oxygens_on_Si": 0.86, "share_of_its_oxygens_on_Hf": 0.29}}, "Si_O_Si_bridges": 39, "oxygens_on_one_Si": 18, "O_O_bonds": 0}, "structure_from_the_learned_potentials": {"cell_angstrom": [10.5, 10.5, 28.0], "elements": "Si Si O O Si O O Si O Si Si Si O O O O Si Si O O O O Si O O O O O Si O Si O O O O O Si O Si O Si O O O O O O O O O Si O Si Si Si Si O Si O O O O O Si Si O O O O O O Si O O O O O O Hf O O O O O Hf O O Hf O Hf O O Hf O O O Hf Hf O Hf Hf O O Hf O O O O Hf Hf O Hf Hf Hf O O O O Hf O O O O O O O Hf O Hf Hf O O Hf O O O O Hf Hf Hf O Hf O O Sr O O O Be O O Be Be Be Be Sr Be O O O", "tags": "1001111011100101110100101010010110101001110001111110100011100001001110101122122121122222211111211212222112122221212111122211111121222121212111221111111111111111", "positions_angstrom": [[4.47, 4.135, 14.282], [10.06, 7.42, 6.312], [2.42, 7.739, 7.451], [3.634, 8.071, 9.779], [2.187, 6.026, 15.359], [0.61, 3.459, 9.477], [6.374, 4.994, 10.552], [6.4, 3.985, 6.859], [5.78, 9.747, 10.451], [3.896, 9.806, 15.651], [9.024, 0.536, 14.338], [7.18, 6.887, 6.006], [9.618, 8.591, 7.364], [4.936, 0.555, 16.054], [2.889, 2.609, 8.375], [0.663, 9.639, 9.996], [10.16, 3.617, 10.763], [7.673, 4.704, 9.607], [6.654, 5.325, 5.916], [10.308, 5.137, 11.382], [2.307, 5.9, 5.655], [6.117, 7.909, 5.275], [4.895, 4.892, 11.204], [0.992, 3.598, 6.849], [4.052, 4.133, 10.074], [8.722, 7.001, 5.446], [0.574, 7.038, 9.768], [6.251, 1.048, 8.423], [8.091, 9.01, 7.729], [4.174, 6.301, 11.568], [3.432, 8.661, 8.301], [2.302, 0.997, 10.609], [2.938, 9.494, 17.015], [0.709, 1.144, 8.296], [8.604, 3.575, 10.28], [4.889, 4.062, 7.428], [9.809, 6.425, 10.579], [2.571, 5.163, 8.129], [4.986, 8.916, 5.9], [6.168, 0.21, 12.904], [1.684, 0.283, 9.35], [2.922, 0.231, 14.752], [0.806, 8.001, 5.408], [0.138, 6.085, 7.073], [6.625, 2.439, 6.278], [7.138, 8.298, 12.405], [7.455, 1.202, 10.808], [9.791, 7.798, 11.615], [10.408, 2.668, 12.027], [8.494, 6.127, 9.72], [3.577, 7.795, 11.352], [2.778, 10.134, 8.294], [0.742, 8.289, 10.799], [1.266, 2.675, 8.184], [3.678, 4.028, 8.495], [6.469, 0.862, 6.798], [2.023, 8.084, 11.783], [5.967, 9.392, 12.03], [8.386, 1.556, 13.26], [7.447, 4.266, 8.058], [7.717, 10.283, 6.742], [4.834, 8.659, 7.507], [3.55, 8.438, 5.214], [6.864, 0.223, 9.712], [1.484, 5.181, 6.903], [7.299, 7.582, 7.492], [4.992, 4.244, 12.703], [7.967, 9.615, 9.204], [9.183, 9.467, 13.836], [5.354, 0.035, 5.873], [4.527, 8.641, 12.363], [2.321, 7.546, 5.836], [4.672, 8.416, 15.422], [8.139, 9.437, 17.613], [3.658, 4.322, 22.735], [6.103, 7.817, 22.783], [0.142, 9.683, 16.822], [6.423, 6.065, 20.971], [7.54, 0.817, 21.25], [0.015, 7.954, 18.893], [3.702, 6.062, 20.774], [0.951, 5.083, 14.966], [2.824, 7.811, 18.975], [8.956, 9.564, 20.774], [7.54, 4.316, 21.257], [8.91, 7.817, 22.731], [3.656, 0.818, 22.726], [2.291, 7.814, 21.252], [6.098, 0.812, 22.776], [9.491, 5.371, 15.1], [5.055, 1.036, 18.601], [1.819, 7.596, 15.266], [9.626, 9.849, 18.844], [5.246, 6.378, 17.415], [8.904, 0.819, 22.727], [2.627, 2.05, 16.791], [1.374, 8.014, 17.256], [10.204, 6.064, 22.36], [2.369, 6.026, 17.039], [2.291, 4.316, 21.257], [4.956, 9.562, 22.354], [6.422, 2.567, 20.968], [1.176, 9.565, 20.972], [6.462, 4.517, 17.191], [8.737, 7.062, 14.198], [6.102, 4.312, 22.786], [9.993, 7.084, 16.648], [8.95, 2.57, 20.774], [4.953, 6.063, 22.362], [2.288, 0.817, 21.255], [3.701, 2.573, 20.776], [9.194, 6.126, 18.596], [7.543, 7.814, 21.256], [3.501, 2.5, 18.631], [1.172, 6.064, 20.965], [0.025, 1.084, 14.669], [5.747, 4.427, 15.248], [7.679, 7.494, 19.134], [9.057, 2.865, 18.513], [8.908, 4.322, 22.732], [3.704, 9.562, 20.77], [1.171, 2.565, 20.965], [10.441, 1.141, 18.554], [5.642, 8.996, 17.918], [2.552, 0.731, 19.189], [8.314, 5.253, 16.774], [6.717, 0.652, 17.34], [7.891, 0.867, 19.099], [10.203, 9.564, 22.361], [3.668, 5.827, 18.588], [0.853, 7.812, 22.782], [0.847, 0.817, 22.784], [4.953, 2.565, 22.361], [2.515, 4.234, 19.169], [0.851, 4.313, 22.782], [10.014, 2.8, 16.719], [3.66, 7.816, 22.725], [3.96, 9.783, 18.766], [10.202, 2.565, 22.359], [8.834, 8.56, 15.758], [7.616, 4.438, 19.067], [0.717, 1.3, 16.609], [6.427, 9.563, 20.963], [8.95, 6.067, 20.774], [5.974, 6.86, 14.01], [7.058, 7.777, 16.229], [8.091, 0.263, 15.642], [8.882, 4.068, 13.873], [7.093, 8.31, 17.989], [7.202, 2.578, 17.205], [3.526, 5.486, 14.564], [8.663, 8.188, 12.922], [7.241, 1.095, 12.289], [5.501, 7.835, 16.692], [3.624, 1.586, 15.49], [1.995, 1.49, 12.814], [9.268, 2.859, 13.09], [10.188, 4.475, 18.848], [3.714, 2.747, 14.443], [4.798, 4.006, 18.215]]}, "structure_after_r2SCAN": {"cell_angstrom": [10.5, 10.5, 28.0], "elements": "Si Si O O Si O O Si O Si Si Si O O O O Si Si O O O O Si O O O O O Si O Si O O O O O Si O Si O Si O O O O O O O O O Si O Si Si Si Si O Si O O O O O Si Si O O O O O O Si O O O O O O Hf O O O O O Hf O O Hf O Hf O O Hf O O O Hf Hf O Hf Hf O O Hf O O O O Hf Hf O Hf Hf Hf O O O O Hf O O O O O O O Hf O Hf Hf O O Hf O O O O Hf Hf Hf O Hf O O Sr O O O Be O O Be Be Be Be Sr Be O O O", "tags": "1001111011100101110100101010010110101001110001111110100011100001001110101122122121122222211111211212222112122221212111122211111121222121212111221111111111111111", "positions_angstrom": [[4.56, 3.944, 14.136], [10.06, 7.42, 6.312], [2.42, 7.739, 7.451], [3.645, 8.029, 9.762], [2.212, 5.785, 15.147], [0.597, 3.474, 9.445], [6.406, 5.095, 10.488], [6.4, 3.985, 6.859], [5.772, 9.738, 10.415], [3.957, 9.575, 15.427], [9.105, 0.375, 14.194], [7.18, 6.887, 6.006], [9.618, 8.591, 7.364], [4.994, 0.317, 15.86], [2.889, 2.609, 8.375], [0.702, 9.64, 10.014], [10.167, 3.608, 10.742], [7.71, 4.725, 9.582], [6.654, 5.325, 5.916], [10.376, 5.125, 11.341], [2.307, 5.9, 5.655], [6.117, 7.909, 5.275], [4.945, 4.873, 11.142], [0.992, 3.598, 6.849], [4.084, 4.106, 10.051], [8.722, 7.001, 5.446], [0.678, 7.022, 9.711], [6.251, 1.048, 8.423], [8.091, 9.01, 7.729], [4.192, 6.247, 11.568], [3.432, 8.661, 8.301], [2.34, 1.029, 10.558], [2.986, 9.263, 16.783], [0.709, 1.144, 8.296], [8.599, 3.591, 10.298], [4.889, 4.062, 7.428], [9.905, 6.392, 10.49], [2.571, 5.163, 8.129], [4.986, 8.916, 5.9], [6.214, 0.103, 12.896], [1.692, 0.29, 9.335], [3.004, 0.02, 14.531], [0.806, 8.001, 5.408], [0.138, 6.085, 7.073], [6.625, 2.439, 6.278], [7.166, 8.213, 12.273], [7.396, 1.232, 10.798], [9.833, 7.755, 11.518], [10.42, 2.616, 11.966], [8.595, 6.107, 9.627], [3.598, 7.745, 11.333], [2.778, 10.134, 8.294], [0.794, 8.262, 10.765], [1.266, 2.675, 8.184], [3.678, 4.028, 8.495], [6.469, 0.862, 6.798], [2.05, 8.034, 11.772], [5.996, 9.322, 11.975], [8.437, 1.432, 13.186], [7.447, 4.266, 8.058], [7.717, 10.283, 6.742], [4.834, 8.659, 7.507], [3.55, 8.438, 5.214], [6.858, 0.227, 9.701], [1.484, 5.181, 6.903], [7.299, 7.582, 7.492], [5.104, 4.139, 12.583], [7.977, 9.63, 9.2], [9.241, 9.323, 13.666], [5.354, 0.035, 5.873], [4.558, 8.59, 12.319], [2.321, 7.546, 5.836], [4.723, 8.176, 15.221], [8.187, 9.192, 17.417], [3.684, 4.061, 22.506], [6.129, 7.556, 22.554], [0.198, 9.456, 16.631], [6.449, 5.804, 20.742], [7.566, 0.556, 21.022], [0.065, 7.702, 18.677], [3.728, 5.8, 20.546], [0.976, 4.856, 14.717], [2.856, 7.565, 18.74], [8.983, 9.303, 20.545], [7.566, 4.055, 21.028], [8.937, 7.556, 22.503], [3.683, 0.556, 22.497], [2.317, 7.553, 21.024], [6.124, 0.551, 22.547], [9.526, 5.23, 14.888], [5.096, 0.79, 18.404], [1.862, 7.359, 15.051], [9.672, 9.595, 18.635], [5.271, 6.145, 17.212], [8.93, 0.558, 22.498], [2.705, 1.812, 16.572], [1.434, 7.782, 17.027], [10.231, 5.803, 22.131], [2.381, 5.768, 16.821], [2.318, 4.055, 21.028], [4.982, 9.301, 22.125], [6.448, 2.306, 20.74], [1.203, 9.304, 20.744], [6.526, 4.304, 17.018], [8.762, 6.915, 13.992], [6.128, 4.051, 22.557], [10.033, 6.881, 16.417], [8.976, 2.309, 20.546], [4.98, 5.802, 22.133], [2.314, 0.556, 21.026], [3.727, 2.312, 20.547], [9.255, 5.902, 18.381], [7.569, 7.553, 21.027], [3.562, 2.249, 18.416], [1.198, 5.803, 20.737], [0.117, 0.884, 14.514], [5.836, 4.238, 15.084], [7.714, 7.238, 18.901], [9.107, 2.626, 18.297], [8.935, 4.061, 22.503], [3.73, 9.301, 20.541], [1.197, 2.304, 20.736], [10.477, 0.898, 18.372], [5.694, 8.756, 17.718], [2.586, 0.474, 18.953], [8.385, 5.024, 16.578], [6.766, 0.421, 17.15], [7.927, 0.613, 18.89], [10.23, 9.303, 22.133], [3.691, 5.568, 18.36], [0.879, 7.551, 22.553], [0.873, 0.556, 22.555], [4.979, 2.304, 22.132], [2.552, 3.971, 18.94], [0.878, 4.052, 22.554], [10.082, 2.553, 16.533], [3.686, 7.554, 22.496], [4.001, 9.533, 18.544], [10.228, 2.304, 22.13], [8.878, 8.374, 15.566], [7.653, 4.188, 18.86], [0.792, 1.062, 16.453], [6.453, 9.302, 20.734], [8.976, 5.806, 20.545], [6.065, 6.657, 13.822], [7.104, 7.541, 16.049], [8.186, 0.07, 15.498], [8.788, 3.979, 13.682], [7.143, 8.055, 17.742], [7.24, 2.347, 17.011], [3.572, 5.252, 14.404], [8.692, 8.082, 12.755], [7.232, 1.036, 12.275], [5.535, 7.593, 16.492], [3.705, 1.351, 15.29], [2.004, 1.43, 12.75], [9.24, 2.756, 12.971], [10.222, 4.238, 18.641], [3.841, 2.538, 14.276], [4.839, 3.763, 17.992]]}, "run_times": ["melt and quench of 2 cells with the learned potential PET-MAD, 64 runs (160 atoms): 2,404 to 5,234 s each on 4 vCPUs (AMD EPYC, Intel Xeon).", "r²SCAN relaxation, 128 runs (160 atoms): 104 to 851 s each on 16 vCPUs (AMD EPYC, Intel Xeon).", "HSE06 single point, 4 runs (160 atoms): 372 to 573 s each on 16 vCPUs (AMD EPYC, Intel Xeon)."]}